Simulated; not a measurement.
{"formula": "Nb6Co16Si7", "space_group": "Fm-3m", "property": "phonon-limited electrical resistivity", "method": {"name": "An attempt at harmonic phonons and their coupling to the electrons by linear response in r²SCAN, without spin–orbit coupling, and then at the Boltzmann equation, whose result our own script scales to the converged plasma energy", "program": "dft", "known_error": "In our tests it gave 0.35 to 1.6 times the measured resistivities of 37 compounds, and typically 0.85 times."}, "notes": ["The remaining notes are on the crystal's structure and ground state.", "r²SCAN can give a metal moments that are too large, or that the real one lacks, and can choose the wrong order."], "caution": "Some of these results are doubtful; see the notes after them.", "structure": {"cell": {"a": 11.165}, "sites": [["Nb", "24e", 0.2952, 0, 0], ["Co", "32f", 0.1185, 0.1185, 0.1185], ["Co", "32f", 0.3289, 0.3289, 0.3289], ["Si", "4a", 0, 0, 0], ["Si", "24d", 0, 0.25, 0.25]], "relaxed_in": "r²SCAN", "starting_structure": "a calculated one from the Materials Project"}, "values": {"resistivity_300K_microohm_cm": null}, "ground_state": {"method": "r²SCAN", "program": "dft", "energy_above_hull_meV_per_atom": 0, "magnetic_order": "antiferromagnetic"}, "notes_on_the_results": {"notes": ["No value is given. The ground state has moments, which a run in PBEsol didn't keep, and this calculation is of the crystal without them.", "It is a semimetal or a poor metal, with a plasma energy of 1.3 eV in r²SCAN, whose few carriers depend too much on the functional and the mesh. The run's numbers follow all the same. They may be far off.", "The DFT code relaxed the crystal again in r²SCAN, where its volume is 2.0% smaller. Linear response gave its harmonic phonons and their coupling to the electrons, on a mesh that stands for a supercell 11 Å wide. The electrons' smearing of 0.4 eV, with which the phonons were calculated, can hide a weak charge-density wave. For the sums over the Fermi surface, the phonons and their coupling were interpolated onto a much denser mesh.", "By the Boltzmann equation, phonons give a perfect crystal 205 μΩ cm at 300 K.", "Carriers, in r²SCAN: a plasma energy of 1.34 eV, 1.18 states per eV per atom at the Fermi level, and a root mean square speed of 0.08 × 10⁶ m/s. The density of states is averaged over much less than 0.1 eV, and a mean over that range differs from it.", "Scattering: λ = 0.51, and λ_tr = 0.54 with each collision counted by how much it turns the current. Half of λ_tr comes from phonons under 23.9 meV. The lifetime, by Drude's formula, is 13.2 fs.", "In μΩ cm, the resistivity is 1207 λ_tr over the square of the plasma energy in eV, times 0.92 for how fully 300 K excites the phonons, and times 0.62 for the rest: the current favours the states that scatter least, and the bands change within kT of the Fermi level. With only the temperature and the phonons' excitation changed, as in Ziman's formula, it rises by 0.390% per K at 300 K, and falls to 21.3 μΩ cm at 77 K, where that formula errs high. Half of the resistivity at 77 K comes from phonons under 20.9 meV.", "The mean free path, weighted by the current, is 1.62 nm. That is so short that a real crystal's resistivity would begin to saturate, below this value. A square wire 8 nm wide along an edge of the cubic cell would have 239 μΩ cm, if its walls scatter every electron diffusely. Wires in other directions may differ: in our two tests on cubic metals, they gave up to 7% more in NiAl, and about twice as much in ReO₃.", "By Drude's formula, the resistivity is scaled from the plasma energy on the Fermi surface's mesh to the converged one. The mean free path isn't scaled, and its change with the mesh isn't given. With an eighth of the points on the mesh for the Fermi surface, the resistivity comes out within 1%, and the wire's differs by under 1%. The density of states on the mesh for the Fermi surface is 22% above the converged one, so λ is probably about as much too high. The figure that is given for the states at the Fermi level is the converged one, and not the mesh's. The phonons' own mesh wasn't refined. At q = (0.5, 0.5, 0.5) in the reciprocal axes of the cell that is given, where a distortion would double the primitive cell, the phonons are merely interpolated, so an instability there could be missed.", "The Fermi level lies on a narrow peak, where the density of states is 56% above its mean over about 0.2 eV either way. The smeared phonons don't feel that peak, and scattering would wash it out, so λ may be too high. Spin fluctuations are left out, and if they are strong here they would add to the resistivity."]}, "run_times": {"this_property": ["r²SCAN single point (29 atoms, 3×3×3 k-mesh): 12 s on 4 vCPUs (Intel Xeon).", "r²SCAN single point (29 atoms, 7×7×7 k-mesh): 12 s on 16 vCPUs (AMD EPYC).", "r²SCAN relaxation (29 atoms, 5×5×5 k-mesh, 6 steps): 12 s on 16 vCPUs (AMD EPYC).", "r²SCAN DFPT electron–phonon coupling with its ground state, Boltzmann resistivity and Eliashberg equations (29 atoms, 108 k-points, 4-point q-mesh, 2,048-point fine k- and q-mesh): 2.2 h on 60 vCPUs (Intel Xeon).", "Together these used 135 vCPU-hours."]}}